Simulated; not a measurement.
{"formula": "K2WCl6", "space_group": "C2/m", "property": "dielectric response", "method": {"name": "r²SCAN+U+rVV10 (U = 3 eV on W) finite displacements for the vibrations and the Born charges, by forces and Berry phases, and HSE06 perturbation theory for the electronic permittivity, at 0 K, in its magnetic order and averaged over that order's domains", "program": "dft", "known_error": "In our tests of this method on magnetic insulators in which HSE06 gave a value, most of them with a U, the electronic permittivity was typically 5% from the measured one (12 crystals, whose mean errors reached 10%), and the static one typically 7% (15, many measured at room temperature, whose mean errors reached 21%), but no tested crystal had a moment on a 4d or 5d metal."}, "notes": ["The indices and the reflectance, at normal incidence, hold well below the gap and above the vibrations, and the polarisability is by Clausius and Mossotti's relation. A single permittivity is a mean over directions, and the single index and the reflectance follow from the mean electronic permittivity. The principal indices are listed lowest first, and the birefringence is their spread.", "Tensors have x along a and y in the plane of a and b, and a Born tensor is that of the atom at its site's listed position, with a row for each direction of the field. An element's sites are numbered in the structure's order.", "The listed frequencies are harmonic, at Γ and transverse, with each degenerate set given once. Stability away from Γ wasn't calculated.", "The values leave out spin–orbit coupling.", "The remaining notes are on the crystal's structure and ground state.", "The magnetic orders were compared without spin–orbit coupling, which is strong on W, and can change which is lowest.", "r²SCAN+U+rVV10 can choose the wrong magnetic order, or give one to a crystal that really has none.", "With a U, an order of the d orbitals can distort a crystal far more than it really does."], "caution": "Some of these results are doubtful; see the notes after them.", "structure": {"cell": {"a": 11.805, "b": 6.932, "c": 7.177, "beta": 126.92}, "sites": [["K", "4i", 0.2476, 0, 0.7411], ["W", "2a", 0, 0, 0], ["Cl", "4i", 0.2487, 0, 0.299], ["Cl", "8j", 0.029, 0.2426, 0.7924]], "relaxed_in": "r²SCAN+U+rVV10 (U = 3 eV on W)", "starting_structure": "a calculated one from the Materials Project"}, "values": {"static_permittivity": 6.46, "electronic_permittivity": 3.07, "ionic_permittivity": 3.39, "refractive_index": 1.75, "principal_refractive_indices": [1.739, 1.752, 1.765], "birefringence": 0.027, "reflectance_below_the_gap": 0.075, "electronic_polarisability_Å3_per_formula_unit": 22.9, "static_permittivity_tensor": [[6.28, 0, 0.65], [0, 6.96, 0], [0.65, 0, 6.15]], "electronic_permittivity_tensor": [[3.07, 0, 0.05], [0, 3.07, 0], [0.05, 0, 3.07]], "born_charges_e": [{"site": "K", "mean": 1.23, "tensor": [[1.2, 0, 0.01], [0, 1.24, 0], [-0.05, 0, 1.24]]}, {"site": "W", "mean": 3.65, "tensor": [[3.78, 0, 0.2], [0, 3.42, 0], [0.19, 0, 3.75]]}, {"site": "Cl1", "mean": -1.04, "tensor": [[-1.18, 0, -0.63], [0, -0.53, 0], [-0.54, 0, -1.4]]}, {"site": "Cl2", "mean": -1.01, "tensor": [[-0.96, -0.42, 0.26], [-0.42, -1.21, 0.4], [0.25, 0.4, -0.86]]}], "infrared_active_frequencies_cm-1": [74, 76, 95, 114, 122, 126, 156, 161, 170, 302, 308, 315], "permittivity_that_each_adds": [0.96, 0.81, 0.34, 0.01, 0.19, 0.02, 0.24, 0.13, 0.19, 0.18, 0.15, 0.18], "other_optical_frequencies_cm-1": [16, 40, 57, 76, 81, 95, 163, 169, 182, 236, 268, 349], "highest_polar_longitudinal_frequency_cm-1": 344}, "ground_state": {"method": "r²SCAN+U+rVV10", "program": "dft", "energy_above_hull_meV_per_atom": 0, "magnetic_order": "antiferromagnetic"}, "notes_on_the_results": {"notes": ["Those differ slightly, which adds to the error of any difference between the runs, and can by itself fail a check.", "Perturbation theory here doesn't take r²SCAN with spin, so the electronic permittivity is HSE06's, on the same structure. The field's k-mesh was a little too coarse. So HSE06's response is corrected by half of the change that PBEsol+U shows from that mesh to a converged one, since HSE06's electronic permittivity changed by about that share in our tests. Uncorrected, the mean electronic permittivity is 3.06.", "Of the 3.39 that the ions add to the mean permittivity, 0.96 comes from the vibration at 74 cm⁻¹ (kinetic energy 79% K and 11% W), 0.81 from that at 76 cm⁻¹ (82% K and 12% W) and 0.34 from that at 95 cm⁻¹ (72% K, 17% W and 11% Cl). The polar vibrations' mean frequency, weighted by what each adds and taken over inverse squares, is 93 cm⁻¹.", "The lowest optical vibration's kinetic energy is 98% Cl, and the highest one's 100% Cl.", "The lowest frequency is too near zero to tell whether the crystal would distort, since for such a vibration a real one under 20 cm⁻¹ can't be told from an imaginary one.", "The structure's symmetry forbids piezoelectricity.", "For comparison, the crystal was relaxed again and calculated wholly in PBEsol, with a U of 6.2 eV on W, without dispersion forces. Its volume there is 3.0% larger, and its space group is I4/m. Its gap on the k-mesh is then 2.32 eV. That gives a mean electronic permittivity of 3.06 and a static one of 7.22, with the lowest vibration at 45 cm⁻¹. That relaxation, and any run in PBEsol with phonons or Berry phases, count in this record's times, but not in its values.", "The remaining notes are on the crystal's structure and ground state.", "The crystal's relaxation began in space group Fm-3m with 9 atoms in the primitive cell, and didn't keep that symmetry.", "The gap in r²SCAN+U+rVV10 may be too narrow, but a U on Mo or W can also open a gap in a crystal that is really a metal."]}, "run_times": {"this_property": ["r²SCAN+U+rVV10 finite-difference Γ-point phonons with their ground state (18 atoms, 36 k-points, spin-polarised): 4.7 h on 16 vCPUs (AMD EPYC).", "r²SCAN+U+rVV10 single point with Berry-phase polarisation, 28 runs (18 atoms, 75 k-points, spin-polarised): 18 to 70 s each on 16 vCPUs (AMD EPYC), summing to 25 min.", "HSE06 single point (18 atoms, 12 k-points, spin-polarised): 16 min on 16 vCPUs (AMD EPYC).", "HSE06 DFPT permittivity and Born charges with their ground state (18 atoms, 12 k-points, spin-polarised): 31 min on 32 vCPUs (AMD EPYC).", "PBEsol+U single point, 6 runs (18 atoms, spin-polarised): from 10 s (12 k-points, light settings) to 21 s (24 k-points) on 4 vCPUs (AMD EPYC), summing to 85 s.", "PBEsol+U single point (18 atoms, 90 k-points, spin-polarised): 14 s on 16 vCPUs (AMD EPYC).", "PBEsol+U search for the lowest filling of the orbitals, 3 runs (18 atoms, spin-polarised, light settings): from 9 s to 2.1 min (both of those: 8 k-points) on 4 vCPUs (AMD EPYC), summing to 2.6 min.", "PBEsol+U single point with band energies, 5 runs (18 atoms, 90 k-points, spin-polarised): from 17 s (bands at 52 k-points) to 31 s (bands at 88 k-points) on 16 vCPUs (AMD EPYC), summing to 2.0 min.", "PBEsol+U DFPT permittivity and Born charges with their ground state (18 atoms, 12 k-points, spin-polarised): 90 s on 16 vCPUs (AMD EPYC).", "PBEsol+U DFPT permittivity and Born charges with their ground state (18 atoms, 36 k-points, further k-points of its own for the field's response, spin-polarised): 2.1 min on 16 vCPUs (AMD EPYC).", "PBEsol+U relaxation, 3 runs (18 atoms, spin-polarised): from 18 s (24 k-points, 4 steps) to 23 s (24 k-points, 9 steps) on 16 vCPUs (AMD EPYC), summing to 63 s.", "PBEsol+U DFPT Γ-point phonons, permittivity and Born charges with their ground state (18 atoms, 36 k-points, 144-point k-mesh for the field's response in a reduced basis, spin-polarised): 29 min on 16 vCPUs (AMD EPYC).", "Together these used 112 vCPU-hours."]}}